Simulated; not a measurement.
{"formula": "YAu8Zn4", "space_group": "I4/mmm", "property": "plasma frequency and Fermi velocity", "method": {"name": "r²SCAN", "program": "The DFT code and BoltzTraP2 26.3.1", "known_error": "In our tests on 28 metals, its plasma frequencies missed the measured ones by 13% in the median and were mostly too high, most of all in the magnets Fe and FeSn, at 1.7 and 2.6 times the measured."}, "notes": ["BoltzTraP2 interpolated the bands from 236 irreducible k-points. The sums over the Fermi surface are at 300 K, without spin–orbit coupling. The plasma frequency is Drude's, unscreened. All electrons are taken to have one mean free path λ, which isn't calculated. Correlations that make electrons heavier are left out."], "structure": {"cell": {"a": 9.179, "c": 5.359}, "sites": [["Y", "2a", 0, 0, 0], ["Au", "8i", 0.3314, 0, 0], ["Au", "8j", 0.2827, 0.5, 0], ["Zn", "8f", 0.25, 0.25, 0.25]], "relaxed_in": "r²SCAN", "starting_structure": "a calculated one from the Alexandria database"}, "values": {"plasma_frequency_eV": 5.85, "rms_fermi_velocity_1e5_m_per_s": 8.5, "resistivity_times_mean_free_path_1e-16_ohm_m2": 12.8, "lowest_plasma_frequency_eV": 5.72, "highest_plasma_frequency_eV": 6.11, "resistivity_times_mean_free_path_along_best_axis_1e-16_ohm_m2": 11.8, "resistivity_times_mean_free_path_along_worst_axis_1e-16_ohm_m2": 13.3}, "ground_state": {"method": "r²SCAN", "program": "dft", "energy_above_hull_meV_per_atom": 1, "magnetic_order": "none"}, "notes_on_the_results": {"notes": ["The plasma frequency is 5.72 eV in the ab plane and 6.11 along c, with a root mean square of 5.85. On their own k-mesh, these sums have 0.32 states per eV and atom at the Fermi level.", "The resistivity times λ is 13.3 × 10⁻¹⁶ Ω m² in the ab plane and 11.8 along c, with a harmonic mean of 12.8."]}, "run_times": {"this_property": ["r²SCAN single point with band energies (13 atoms, 180 k-points, bands at 42 k-points): 29 s on 4 vCPUs (AMD EPYC).", "r²SCAN single point with band energies, 4 runs (13 atoms, 180 k-points): from 16 s (bands at 110 k-points) to 36 s (bands at 320 k-points) on 16 vCPUs (AMD EPYC), summing to 1.8 min.", "BoltzTraP2, band interpolation and Boltzmann transport, 3 runs (13 atoms): from 8 s (6 bands, 236 irreducible k-points) to 9 s (7 bands, 110 irreducible k-points) on 4 vCPUs (AMD EPYC), summing to 26 s.", "Together these used 33 vCPU-minutes."]}}